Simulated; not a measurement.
{"material": "amorphous Fe₈₁B₁₂Ni₇", "nominal_atomic_percent": {"B": 12.0, "Fe": 81.0, "Ni": 7.0}, "how_its_cells_were_made": "The learned potential PET-OMat-S 1.0 cooled 4 melts of about 100 atoms (starting temperature 2600 K) at 71 to 72 K/ps, with its pressure corrected to DFT's, to 45% of their starting temperature, and then to 300 K in a few ps. VASP, in r²SCAN at one k-point, with collinear spin from a ferromagnetic start, then relaxed each glass's atoms and volume at 0 K. So fast a quench leaves more disorder than a real glass has, and the composition may really crystallise or unmix.", "cell": "Number 1 of 4. One cell's values scatter about the glass's.", "atoms_in_the_cell": {"B": 12, "Fe": 81, "Ni": 7}, "structure": {"method": "A learned potential's quench, relaxed in r²SCAN by VASP.", "cubic_cell_side_angstrom": 10.369, "positions_angstrom": {"B": [[0.3, 2.26, 2.21], [0.24, 0.29, 8.55], [3.78, 0.56, 10.17], [8.37, 7.53, 4.92], [5.09, 5.62, 4.45], [8.92, 5.15, 10.26], [10.37, 7.86, 9.91], [3.73, 4.9, 7.36], [7.3, 8.85, 10.36], [6.67, 1.91, 8.34], [5.31, 10.27, 3.65], [5.43, 7.25, 3.85]], "Fe": [[0.91, 8.59, 8.1], [10.3, 7.57, 6.1], [7.96, 3.64, 5.1], [0.48, 3.97, 3.68], [7.24, 5.07, 1.27], [2.61, 6.9, 7.79], [4.53, 0.83, 1.79], [5.26, 9.41, 10.14], [2.99, 10.02, 3.44], [5.3, 3.58, 8.31], [2.13, 1.38, 1.16], [6.54, 2.53, 1.79], [9.82, 1.92, 4.32], [8.78, 1.38, 8.41], [9.02, 9.85, 4.29], [3.59, 2.71, 10.08], [4.59, 1.94, 3.96], [2.16, 2.08, 3.38], [9.63, 4.12, 8.62], [7.78, 3.41, 7.41], [9.65, 6.63, 8.35], [9.26, 7.82, 2.97], [7.66, 0.62, 10.3], [0.54, 0.06, 2.46], [7.04, 7.76, 8.46], [4.83, 8.59, 2.28], [3.01, 2.82, 7.65], [5.79, 7.03, 0.07], [1.3, 3.32, 9.56], [6.77, 10.13, 1.9], [9.1, 9.31, 1.11], [5.14, 5.86, 2.33], [6.09, 10.26, 5.78], [8.16, 1.27, 6.14], [1.0, 7.83, 1.4], [1.66, 5.89, 5.3], [2.93, 9.41, 1.09], [1.74, 3.85, 1.52], [3.24, 7.42, 10.14], [6.27, 7.31, 5.87], [7.69, 3.15, 9.95], [4.55, 0.94, 8.08], [3.68, 0.66, 5.67], [4.75, 8.64, 7.4], [4.15, 3.34, 1.94], [2.38, 8.58, 5.94], [5.05, 6.28, 8.24], [8.22, 5.95, 6.52], [0.75, 5.8, 10.22], [5.62, 1.66, 10.13], [8.09, 8.8, 6.51], [0.9, 9.64, 10.31], [2.03, 1.1, 9.2], [5.88, 2.31, 6.21], [7.26, 5.37, 8.91], [6.87, 8.79, 3.98], [3.99, 3.79, 5.64], [0.36, 2.2, 7.42], [6.02, 4.89, 6.29], [3.11, 4.64, 3.69], [1.18, 6.03, 2.82], [8.52, 3.61, 2.85], [8.53, 7.12, 0.09], [5.96, 3.86, 3.79], [7.11, 7.58, 1.94], [1.74, 2.89, 5.56], [9.99, 10.13, 6.67], [10.16, 1.41, 0.06], [3.93, 6.5, 5.88], [3.17, 7.26, 3.51], [9.04, 9.27, 8.97], [1.46, 4.75, 7.56], [7.26, 5.96, 3.91], [5.27, 4.57, 0.12], [7.08, 1.38, 3.92], [3.13, 4.98, 9.39], [1.15, 0.27, 4.87], [8.74, 1.31, 2.06], [10.03, 4.24, 6.11], [6.71, 10.19, 8.16], [1.0, 8.3, 3.94]], "Ni": [[9.62, 5.9, 4.41], [1.96, 0.36, 7.09], [9.8, 3.62, 0.84], [3.06, 5.82, 1.38], [4.52, 8.77, 4.88], [3.1, 9.39, 8.86], [9.43, 5.74, 1.92]]}}, "density": {"method": "The volume that VASP's r²SCAN gave after the learned potential's quench.", "known_error": "Against 31 measured amorphous metals it was 3% high on average, and its root-mean-square error in a change was 9%.", "g_per_cm3": 7.54}}